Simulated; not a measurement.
{"formula": "TcCl2F5", "space_group": "P-1", "property": "relaxed structure and formation energy", "method": {"name": "r²SCAN+rVV10", "program": "dft", "known_error": "On crystals of molecules or chains in our tests, it missed measured formation enthalpies by 0.07 eV per atom and volumes by 3% on average; but in 131 F-rich crystals, r²SCAN+rVV10, mostly without a U, made every volume smaller than the measured one, by 6% on average. Its competing phases and elements may have used any of our builds. Put on one zero, their energies agreed within 0.13 meV per atom in nine of ten, but about one magnetic run in fifty ended in another state."}, "notes": ["DFT took every step of the relaxation. No distortion of lower symmetry was looked for, except any that an order of spins or orbitals brings, so the crystal may be unstable against one.", "The hull is built from a list of measured and predicted phases of these elements, in the same method. Most of those were relaxed by a learned potential and then loosely by DFT, which in a few left the potential's cell as it was.", "In our tests the cohesive energies of 22 transition metals missed by 0.4 eV per atom on average, and a compound carries its elements' errors in proportion.", "The density takes Tc's mass number as 98.", "A label such as F1 counts that element's sites, in the structure's order.", "The formation energy is relative to hcp Tc, Cl₂ molecules and F₂ molecules.", "Our list of phases has no other structure of this formula, so none was compared.", "Technetium has no stable isotope, so this crystal is radioactive.", "Its gap is called direct or indirect in the zone of the magnetic cell, which is twice as large as the crystal's primitive cell and folds its bands.", "Without a U, the gap in r²SCAN+rVV10 of a compound with moments on an open d shell can be several times too narrow.", "r²SCAN+rVV10 can choose the wrong magnetic order, or give one to a crystal that really has none."], "caution": "Some of these results are doubtful; see the notes after them.", "values": {"formation_energy_eV_per_atom": -1.72, "energy_above_hull_meV_per_atom": 31, "cohesive_energy_eV_per_atom": 3.43, "band_gap_eV": 0.43, "gap_is_direct": false, "least_direct_gap_eV": 0.44, "density_g_per_cm3": 2.92, "volume_Å3_per_atom": 18.74, "magnetic_order": "antiferromagnetic", "kind_of_order_is_decided_in_this_method": true, "net_moment_μB_per_formula_unit": 0.0, "dimensions_of_bonding": 1, "is_polar": false, "nearest_neighbours_Å": {"Tc–F": 1.84, "Cl–Cl": 1.98}, "neighbours": {"Tc": "6 F (4 at 1.84 and 2 at 1.98 Å) [TcF₆ octahedron]", "Cl": "1 Cl at 1.98 Å", "F1": "2 Tc at 1.98 Å (180° apart)", "F2": "1 Tc at 1.84 Å", "F3": "1 Tc at 1.84 Å"}, "shortest_distances_of_other_pairs_Å": {"Tc–Tc": 3.95}, "lowest_mixture_of_other_formulas": [{"formula": "TcF6", "space_group": "Pnma", "share_of_atoms": 0.438, "formation_energy_eV_per_atom": -2.177, "structure_is_from": "the Materials Project"}, {"formula": "TcF4", "space_group": "Fdd2", "share_of_atoms": 0.312, "formation_energy_eV_per_atom": -2.39, "structure_is_from": "our own calculations"}, {"formula": "Cl2", "space_group": "Cmce", "share_of_atoms": 0.25, "formation_energy_eV_per_atom": -0.207, "structure_is_from": "the Materials Project"}], "energy_above_that_mixture_meV_per_atom": 31, "lower_form_from_a_second_start": {"space_group": "P-1", "cell": {"a": 3.949, "b": 7.052, "c": 7.345, "alpha": 66.21, "beta": 59.73, "gamma": 58.52}, "sites": [["Tc", "1a", 0, 0, 0], ["Cl", "2i", 0.4198, 0.6417, 0.5386], ["F", "1d", 0.5, 0, 0], ["F", "2i", 0.1926, 0.6923, 0.0948], ["F", "2i", 0.3017, 0.9582, 0.72]]}}, "structure": {"cell": {"a": 3.952, "b": 6.223, "c": 6.892, "alpha": 81.24, "beta": 71.49, "gamma": 69.01}, "sites": [["Tc", "1a", 0, 0, 0], ["Cl", "2i", 0.3382, 0.4644, 0.6347], ["F", "1d", 0.5, 0, 0], ["F", "2i", 0.1482, 0.6833, 0.0351], ["F", "2i", 0.1679, 0.9742, 0.7209]], "relaxed_in": "r²SCAN+rVV10", "before_relaxation": {"source": "a calculated one from the Alexandria database", "space_group": "P-1", "cell": {"a": 4.041, "b": 6.708, "c": 6.913, "alpha": 83.8, "beta": 73.39, "gamma": 72.93}, "sites": [["Tc", "1a", 0, 0, 0], ["Cl", "2i", 0.3432, 0.4716, 0.6326], ["F", "1d", 0.5, 0, 0], ["F", "2i", 0.1177, 0.7091, 0.0377], ["F", "2i", 0.1516, 0.9678, 0.7206]]}}, "notes_on_the_results": {"notes": ["Through its 6 F, Tc shares corners with 2 Tc (Tc–F–Tc 180°). That count leaves out Cl.", "The strongest bonds, judged by their lengths, form chains and separate Cl₂ groups, and the shortest contact between those is Cl–F at 2.75 Å.", "Started from a learned potential's guess instead, DFT relaxes the crystal into another form, with space group P-1 and 18.49 Å³ per atom, which is 5 meV per atom lower. That form is antiferromagnetic, with moments of up to 1.06 μB within atomic spheres.", "Neighbours in that form: Tc has 6 F (2 at 1.83, 2 at 1.84 and 2 at 1.97 Å) [TcF₆ octahedron]. Cl has 1 Cl at 1.99 Å. F1 has 2 Tc at 1.97 Å (180° apart). F2 has 1 Tc at 1.83 Å. F3 has 1 Tc at 1.84 Å. The shortest Tc–Tc distance is 3.95 Å.", "In that form the strongest bonds, judged by their lengths, form chains and separate Cl₂ groups, and the shortest contact between those is F–F at 2.75 Å. That joins two of one kind of part, and not parts of different kinds.", "The other values and the later notes are of the crystal, and not of that form."]}, "run_times": {"relaxation_and_ground_state": ["The learned potential PET-MAD, first guess at the structure, which DFT may not use (8 atoms): 15 s on 4 vCPUs (AMD EPYC).", "r²SCAN+rVV10 single point, 6 runs (8 atoms): from 7 s (80 k-points, light settings) to 20 s (72 k-points, spin-polarised) on 4 vCPUs (Intel Xeon), summing to 74 s.", "r²SCAN+rVV10 single point, 32 runs (spin-polarised): from 5 s (8 atoms, 96 k-points, light settings) to 35 s (8 atoms, 320 k-points) on 16 vCPUs, summing to 5.1 min.", "r²SCAN+rVV10 relaxation, 12 runs (spin-polarised): from 9 s (8 atoms, 72 k-points, 2 steps) to 59 s (16 atoms, 72 k-points, 12 steps) on 16 vCPUs, summing to 5.8 min.", "r²SCAN+rVV10 single point with band energies, 2 runs (16 atoms, 150 k-points, spin-polarised): 28 s (bands at 29 k-points) and 41 s (bands at 198 k-points) on 16 vCPUs (Intel Xeon).", "Together these used 3.3 vCPU-hours."]}}